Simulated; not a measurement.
{"formula": "CrVS4", "space_group": "P-6m2", "property": "refractive index and optical absorption", "method": {"name": "r²SCAN+rVV10 by independent particles, moved to HSE06's gap, without excitons, local fields, phonons or spin–orbit coupling", "program": "dft", "known_error": "We have no test on magnets, and in our tests on 54 other crystals with direct gaps over 1.2 eV, it missed the refractive index measured below the gap by 3% on average."}, "notes": ["In a magnet one shift for all transitions is crude, and those within an ion's own shell, which colour many such crystals, are missing. Its magnetic order, with its orbitals, has less symmetry than the given structure, and so adds to any difference between polarisations. Domains, or warmth, would average that part out. Local fields would lower the index and the absorption most for light polarised perpendicular to its layers. In our tests on four layered semiconductors, that index less the one within the layers was 0.2 to 0.6 too high, so a large birefringence may be half the real one, and a small one many times too small or of the wrong sign.", "HSE06 can open a false gap in a magnetic chalcogenide, pnictide or intermetallic compound of V, Cr, Fe, Co or Ni that is really a metal, or make a real gap far too wide: in one of our tests three times the measured one.", "The onsets share the error of HSE06's gap. In our tests on 44 magnetic insulators of 3d metals, HSE06 missed the measured gap, mostly an edge of absorption, by 0.7 eV on average, and was usually too wide.", "The remaining notes are on the crystal's structure and ground state.", "r²SCAN+rVV10 can choose the wrong magnetic order, or give one to a crystal that really has none."], "caution": "Some of these results are doubtful; see the notes after them.", "values": {"refractive_index_at_long_wavelengths": 3.87, "electronic_permittivity": 14.9, "refractive_index_at_589_nm": 3.82, "refractive_index_at_589_nm_by_polarisation": {"across c": 4.06, "along c": 3.31}, "birefringence_at_long_wavelengths": 1.171, "birefringence_at_589_nm": 0.886, "abbe_number": null, "onset_of_direct_absorption_at_1_per_μm_eV": 1.05, "onset_above_band_gap_eV": 0.53, "onset_of_direct_absorption_at_10_per_μm_eV": 1.12, "direct_absorption_at_589_nm_per_μm": 20, "efficiency_of_an_ideal_solar_cell_0.5_μm_thick_by_direct_absorption_percent": 10.8}, "structure": {"cell": {"a": 3.147, "c": 12.162}, "sites": [["Cr", "1a", 0, 0, 0], ["V", "1d", "1/3", "2/3", 0.5], ["S", "2g", 0, 0, 0.3777], ["S", "2h", "1/3", "2/3", 0.1188]], "relaxed_in": "r²SCAN+rVV10", "starting_structure": "a guess, made by putting other elements into another crystal's structure, and relaxing or resizing it with learned potentials"}, "ground_state": {"method": "r²SCAN+rVV10", "program": "dft", "energy_above_hull_meV_per_atom": 103, "magnetic_order": "ferrimagnetic"}, "notes_on_the_results": {"notes": ["Every transition is moved up by 0.30 eV, which makes the least direct gap 0.86 eV, as in HSE06. The band gap in HSE06 is 0.51 eV, and without a phonon or the flip of a spin nothing is absorbed between the two.", "The transition across r²SCAN+rVV10's least direct gap is forbidden or nearly so: its Kane energy 2|p|²/m is under 0.01 eV. The first transition at that point whose mean Kane energy is 1 eV or more lies 0.97 eV higher.", "The polarisations' onsets lie close together: their spread, from where one reaches 1 per μm to where all do, is 0.07 eV.", "Up to 8 eV, the mean ε₂, smoothed, has peaks of 14 at 1.2 eV, 12 at 2.4 eV and 16 at 4.2 eV.", "Light of 589 nm lies above the direct gap, so the index there is the real part of a complex one, which we haven't tested and which can change fast with the wavelength. The mean index doesn't rise from 656 nm to 486, where it is 3.73 and 3.40, so it has no Abbe number.", "Sunlight (AM1.5G) offers 66.4 mA/cm² above the band gap of 0.51 eV, of which a film 500 nm thick on a mirror, with no reflection at its front, absorbs 47.5 by direct transitions. With only the radiative loss of a perfect absorber with that gap, a film's efficiency would be 10.8%.", "The order of its spins splits polarisations that the given structure makes alike, so the spread of the onsets is unsure, and the birefringence may owe something to that order.", "The remaining notes are on the crystal's structure and ground state.", "The crystal's relaxation began in space group P3m1 with 6 atoms in the primitive cell, and ended within 0.03 Å of the higher symmetry of space group P-6m2.", "In its magnetic order, a distortion strains the crystal by up to 0.2% and shifts atoms by up to 0.01 Å, which is averaged out in the structure that is given.", "Calculated moments can open a gap as narrow as this crystal's in one that is really a metal, as r²SCAN's do in TaSe₂, though a real gap may also be wider."]}, "run_times": {"this_property": ["HSE06 single point with band energies, 5 runs (24 atoms, 18 k-points, spin-polarised): from 2.5 min (bands at 5 k-points) to 4.7 min (bands at 10 k-points) on 16 vCPUs (AMD EPYC), summing to 17 min.", "PBEsol+U single point, 5 runs (24 atoms, 8 k-points, spin-polarised): 33 to 45 s each on 4 vCPUs (AMD EPYC), summing to 3.2 min.", "PBEsol+U search for the lowest filling of the orbitals (24 atoms, 8 k-points, spin-polarised, light settings): 5.3 min on 4 vCPUs (AMD EPYC).", "HSE06 single point with band energies (24 atoms, 18 k-points, bands at 11 k-points, spin-polarised): 14 min on 16 vCPUs (AMD EPYC).", "r²SCAN+rVV10 single point with independent-particle optics, 2 runs (24 atoms, 256 k-points, spin-polarised): 5.3 min (1 k-point for the optics, 73 empty bands) and 64 min (124 empty bands) on 16 vCPUs (AMD EPYC).", "Together these used 27 vCPU-hours."]}}